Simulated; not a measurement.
{"step": "Ir(C2H4)2(Cp)* → Ir(C2H4)(Cp)* + C2H4*", "covered_by": "NH*, 9 in the cell, or 5.6 a nm²", "abbreviations": {"Cp": "cyclopentadienyl, C5H5"}, "face": "Ir(111)", "about": "Part of a network of reactions for the thermal atomic layer deposition of Ir on itself. The slab was cut from the crystal at rev-vdW-DF2's lattice (a = 3.859 Å), and is 11.1 Å thick, with its lowest 67% of atoms held. In rev-vdW-DF2's tests of this slab with Cl, CO and an adatom, a finer k-mesh than the energies' moved an energy of adsorption by up to 0.02 eV (1.0%), a wider cell (where the site was the same) by 0.05 eV (2.3%), and more held layers by 0.06 eV (2.9%), where the percentages are of those energies' mean size.", "method": "Plane-wave PAW DFT in our DFT code. rev-vdW-DF2 made the structures and vibrations, from starts that learned potentials proposed, and r²SCAN+rVV10, optB88-vdW and RPBE are single points on those structures. optB88-vdW is close kin to rev-vdW-DF2, so their agreement shows little. RPBE has no dispersion, so it binds large fragments too weakly, to the slab and to each other. A star marks what is adsorbed. Energies are electronic, with no zero-point energy unless they say so. PET-MAD ran with D3 dispersion. The slab is Ir150, with its lowest 100 atoms held, in a cell of 1.61 nm² by 32.5 Å, with a dipole correction. Its k-mesh is 2×2 shifted for structures and 3×3 shifted for energies, which are extrapolated from a Gaussian smearing of 0.2 eV. Each energy had a search for lower electronic states. rev-vdW-DF2's also tested for a magnet, and the other methods have spin only where it found one. In a bond or a structure the slab's atoms are marked (s) and the layer's (l), and z is from the slab's highest atom under the layer alone. Atoms count as bonded within 1.22 times the sum of their covalent radii plus 0.1 Å, and hollows of different stacking aren't told apart. Wavenumbers are with the slab held still, so by the reduced mass the stretch of a bond to one of its atoms is too low, by up to about half where that atom is much the lighter. The layer is held still too, so the stretch of a heavy atom's bond to one of its light atoms can be several times too low. The layer's copies are spectators, and whatever the equation names is added to them. Every structure has that same count, which stay whole on the slab but are arranged anew, and its energy is taken against the layer alone, as its own search arranged it, which needn't be the lowest way. What is added can squeeze the spectators into the rest of a small cell, which can cost more than on a wide face at this coverage. Only a metal atom that is added, bare or in a complex, may bond to spectators, and not if one of its ligands is their like. Any other bond to one counts as another species, and so as another step. Whether such a layer would form, or last at a process's temperature, isn't tested here. Each reactant and product is at its lowest found, in a cell of its own with the whole layer. But Ir(C2H4)2(Cp)* was sought by landing the free molecule, so a lower form may lie behind a barrier. A path may pass through such a form, and the values still count from the given one.", "the_layer_alone_in_rev-vdW-DF2": {"copies_by_their_bonds": {"N to 3 Ir": 9}}, "search": "The learned potential PET-MAD began 32 scans, tried tops in 96 further arrangements of the spectators, and refined the lowest. Another search began from a low pose of Ir(C2H4)2(Cp)* that DFT had relaxed. DFT tried only the lowest few paths, and a lower one may exist. Moves between sites, of the spectators too, are taken to be faster than the step.", "known_errors": ["Against 15 barriers of small molecules on Ru, Rh, Ir and NiAl, derived from measurements (three are those of functionals that match molecular beams, one of them RPBE), the mean absolute error was 0.41 eV (46% of the mean size) in rev-vdW-DF2, 0.50 (55%) in r²SCAN+rVV10, 0.35 (39%) in optB88-vdW and 0.16 (18%) in RPBE. On average rev-vdW-DF2 put the 7 from the gas 0.56 eV (77%) too low, the 5 splittings on the surface 0.29 eV (31%) too low and the 3 recombinations 0.28 eV (22%) too high. In rev-vdW-DF2, 29 differences between them of over 0.2 eV (0.87 on average) were 58% off, and 86% had the right sign. So rev-vdW-DF2 missed our pass mark (0.2 eV and 25%, with differences under 50% off and 85% right in sign). RPBE met it. Trends between faces are barely tested. No measured case had a halogen, a precursor or a large ligand, or was on Mo or a silicide.", "In all 26 whole reactions that were checked against tabulated enthalpies (of metal halides, carbonyls and RuO₄), all four methods put the way from the gaseous precursor to the film too far uphill, by a mean 1.6 to 1.9 eV a molecule (47% to 57% of the mean size). Their spread doesn't show this error, and how it's shared among the steps is unknown.", "That check is of clean faces. Among spectators only two values were checked, water's binding among O on Ru and CO's barrier to burning among O on Rh (with 0.44 of a layer, against the measured 0.5), and the mean absolute error was 0.18 eV (20% of the mean size) in rev-vdW-DF2, 0.33 (37%) in r²SCAN+rVV10, 0.18 (21%) in optB88-vdW and 0.27 (30%) in RPBE. These are too few for a pass.", "A lower arrangement may exist. A fragment that is no step's reactant has seldom had such a start.", "It found one for 1 of the 2 that had none.", "In 14 random cases with no spin in the narrower cells, VASP's r²SCAN+rVV10 gave the saddles' heights over their two ends within 0.008 eV of this program's on average (1.0% of their mean size), and 0.04 eV at worst."], "outcome": "On the lowest proposed path DFT couldn't converge this step's saddle, so the barrier is only an estimate, which may be too high or too low. The top is no stationary point: DFT relaxed it with its reacting coordinates held where PET-MAD's path was highest, and with springs on any other bond within the adsorbate that was about to part. Its distances from the slab were held too, as a first relaxation slid away from that point or was otherwise unsound. ", "in_rev-vdW-DF2": {"apart": {"Ir(C2H4)2(Cp)*": "it lies clear of the slab"}, "at_the_top": {"bonds_to_the_slab_Å": "none, and the nearest contact is 2.65 Å", "own_bonds_Å": {"C2–C5": 1.34, "Ir1–C8": 2.09, "Ir1–C11": 2.09, "C8–C11": 1.46, "Ir1–C14": 2.28, "Ir1–C16": 2.23, "C14–C16": 1.45, "Ir1–C18": 2.25, "C16–C18": 1.42, "Ir1–C20": 2.1, "C18–C20": 1.44, "Ir1–C22": 2.19, "C14–C22": 1.41, "C20–C22": 1.47}, "bader_charge_e": -0.01, "bader_charges_e": {"Ir1": 0.43, "C2": -0.06, "C5": -0.06, "C8": -0.17, "C11": -0.19, "C14": -0.11, "C16": -0.1, "C18": -0.08, "C20": -0.08, "C22": -0.09}, "work_function_eV": {"the_layer_alone": 3.64, "with_it": 3.6}, "wavenumbers_cm-1": "67i 19 23 28 35 42 51 61 67 91 109 115 123 169 181 304 318 402 467 482 558 562 710 739 759 777 793 801 809 820 874 889 900 910 930 937 957 967 996 1007 1035 1037 1100 1109 1175 1189 1234 1316 1317 1350 1375 1389 1409 1421 1424 1605 2953 2986 2991 3030 3033 3061 3086 3087 3107 3115 3124 3131 3165", "to_the_nearest_spectators_Å": ["Ir1–H(l) 2.39", "H3–H(l) 2.86", "H15–N(l) 2.95"]}}, "notes": ["Ir(C2H4)2(Cp)* is bound differently on the clean face (C to 1 Ir), so the two faces' values are of unlike states.", "The clean face's top is no saddle.", "In RPBE the reactant lies above the free molecule at this structure, so barriers and rates from that state mean little there."], "notes_on_the_results": {"doubts": ["The top is taken against the reactant's rearranged layer too."]}, "run_times": ["a search for a fragment's layers with the learned potential PET-MAD (200 atoms): 5,851 s on 16 vCPUs (AMD EPYC).", "anneals by molecular dynamics, and relaxations with a learned potential, and not DFT (168 atoms): 184 s on one shared H100.", "relaxations with a learned potential, and not DFT (168 atoms): 2 s on one shared H100.", "rev-vdW-DF2 relaxation of a slab in our DFT code, 5 runs (168 atoms): 226 to 350 s each on 16 vCPUs (AMD EPYC, Intel Xeon).", "a run of our DFT code that needed more memory, 4 runs (168 to 191 atoms): 299 to 370 s each on 16 vCPUs (AMD EPYC, Intel Xeon).", "rev-vdW-DF2 single point on a slab in our DFT code, with a search for lower electronic states, 4 runs (168 to 191 atoms): 750 to 1,170 s each on 32 vCPUs (AMD EPYC, Intel Xeon).", "a search for a fragment's poses with the learned potential PET-MAD (173 atoms): 1,392 s on 16 vCPUs (AMD EPYC).", "a search for a step's saddles with the learned potential PET-MAD, 3 runs (173 to 191 atoms): 4,760 to 9,484 s each on 16 vCPUs (AMD EPYC, Intel Xeon).", "a search for a fragment's poses among spectators with the learned potential PET-MAD (191 atoms): 1,014 s on 16 vCPUs (Intel Xeon).", "rev-vdW-DF2 search for a saddle and its ends in our DFT code, with the learned potential PET-MAD choosing the steps, 2 runs (191 atoms): 19,420 to 23,230 s each on 16 vCPUs (Intel Xeon).", "r²SCAN+rVV10 single point on a slab in our DFT code, with a search for lower electronic states, 3 runs (168 to 191 atoms): 865 to 1,190 s each on 16 vCPUs (AMD EPYC, Intel Xeon).", "optB88-vdW single point on a slab in our DFT code, with a search for lower electronic states, 3 runs (168 to 191 atoms): 313 to 680 s each on 16 vCPUs (AMD EPYC, Intel Xeon).", "RPBE single point on a slab in our DFT code, with a search for lower electronic states, 3 runs (168 to 191 atoms): 285 to 362 s each on 16 vCPUs (AMD EPYC, Intel Xeon).", "rev-vdW-DF2 single point on a slab in our DFT code, with a search for lower electronic states, 2 runs (168 atoms): 105 to 211 s each on 16 vCPUs (AMD EPYC, Intel Xeon).", "rev-vdW-DF2 relaxation of a held top in our DFT code, with the learned potential PET-MAD choosing the steps (191 atoms): 484 s on 16 vCPUs (Intel Xeon).", "rev-vdW-DF2 force constants of an adsorbate by finite differences in our DFT code, 4 runs (191 atoms): 2,960 to 4,009 s each on 16 vCPUs (Intel Xeon)."]}